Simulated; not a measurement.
{"formula": "K3NaSn3Se8", "space_group": "P4/nbm", "property": "relaxed structure and ground state", "method": {"name": "PBE+D3", "program": "dft", "in_general": "The crystal is relaxed with density functional theory in a plane-wave PAW code, using PBE+D3, with spin. That is PBE, a GGA functional, with the D3(BJ) correction for dispersion forces. DFT starts from a learned potential's guess (PET-MAD or PET-OMat) where that lies near the starting structure, and from the starting structure too where the guess goes far. A few collinear magnetic orders are tried wherever a moment survives, and the relaxation keeps the starting symmetry unless such an order lowers it. All this is at 0 K, for perfectly ordered crystals, without zero-point energy, spin–orbit coupling or a Hubbard U."}, "structure": {"origin_choice": 2, "cell": {"a": 8.059, "c": 13.687}, "sites": [["K", "2a", 0.25, 0.25, 0], ["K", "4g", 0.25, 0.25, 0.2747], ["Na", "2c", 0.75, 0.25, 0], ["Sn", "2d", 0.75, 0.25, 0.5], ["Sn", "4h", 0.75, 0.25, 0.2437], ["Se", "8m", 0.064, 0.936, 0.1437], ["Se", "8m", 0.0809, 0.9191, 0.6238]], "relaxed_in": "PBE+D3", "starting_structure": "a measured one from the Crystallography Open Database", "before_relaxation": {"space_group": "P4/nbm", "origin_choice": 2, "cell": {"a": 8.121, "c": 13.672}, "sites": [["K", "2a", 0.25, 0.25, 0], ["K", "4g", 0.25, 0.25, 0.2773], ["Na", "2c", 0.75, 0.25, 0], ["Sn", "2d", 0.75, 0.25, 0.5], ["Sn", "4h", 0.75, 0.25, 0.2458], ["Se", "8m", 0.0689, 0.9311, 0.1473], ["Se", "8m", 0.0858, 0.9142, 0.622]]}}, "values": {"volume_Å3_per_atom": 29.63, "density_g_per_cm3": 4.21, "formation_energy_eV_per_atom": -0.78, "band_gap_eV": 1.41, "least_direct_gap_eV": 1.41, "magnetic_order": "none"}, "measured": ["Measured at an unlisted temperature: a = 8.121 Å and c = 13.672 Å (Chen et al., Acta Crystallographica C, 2000; COD 2011406). The relaxed volume is 1.4% smaller. In the measured cell, the relaxed fractional coordinates put every atom within 0.08 Å of its measured place."], "notes_on_the_results": {"notes": ["Relaxed K₃NaSn₃Se₈: space group P4/nbm, 30 atoms in the primitive cell, 29.63 Å³ per atom, 4.21 g/cm³", "Neighbours: K1 has 8 Se at 3.54 Å. K2 has 8 Se (4 at 3.30 and 4 at 3.44 Å). Na has 4 Se at 2.89 Å [NaSe₄ tetrahedron, angles 94 to 118°]. Sn1 and Sn2 have 4 Se at 2.52 to 2.65 Å [SnSe₄ tetrahedron, angles 93 to 116°]. Se1 has 1 Sn at 2.52 Å, 1 Na at 2.89 Å and 4 K (2 at 3.44 and 2 at 3.54 Å). Se2 has 2 Sn at 2.57 and 2.65 Å (85° apart) and 2 K at 3.30 Å. The shortest Na–Sn distance is 3.34 Å, Sn–Sn 3.51 Å and K–K 3.76 Å.", "Formation energy: −0.780 eV per atom, from bcc K (space group Im-3m), bcc Na (space group Im-3m), white Sn (space group I4_1/amd; PBE+D3 puts this form 49 meV per atom lower than grey Sn) and trigonal Se (space group P3_121).", "Magnetism: no moments survive from a start with parallel spins.", "Band gap (PBE+D3): 1.41 eV, direct, at Γ."]}, "run_times": {"this_calculation": ["The learned potential PET-MAD, first guess at the structure, which DFT may not use (30 atoms): 18 s on 4 vCPUs (AMD EPYC).", "PBE+D3 single point, 2 runs (30 atoms): 39 s (18 k-points, spin-polarised) and 47 s (75 k-points) on 4 vCPUs (Intel Xeon).", "PBE+D3 relaxation (30 atoms, 18 k-points, 7 steps): 18 s on 16 vCPUs (Intel Xeon).", "PBE+D3 single point with band energies, 2 runs (30 atoms, 18 k-points): 33 s (bands at 46 k-points) and 41 s (bands at 28 k-points) on 16 vCPUs (Intel Xeon).", "s-dftd3, D3 dispersion energies at several volumes (30 atoms): 2 s on 4 vCPUs (AMD EPYC).", "Together these used 32 vCPU-minutes."]}}